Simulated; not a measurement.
{"formula": "HgVSbCl6", "space_group": "P312", "property": "magnetocrystalline anisotropy and orbital moments", "method": {"name": "r²SCAN with spin–orbit coupling, in the projected form, by second variation", "program": "dft", "known_error": "Our tests hardly cover such a crystal, and so don't give its error. r²SCAN has no unique form for spins that can tilt. On 60 random magnets with small cells, in the DFT code but with older PAW data and coarser k-meshes, the spin–orbit part in its multicollinear form, which we trust less, differed from the projected form's by a median of 21%, and had the other sign for 6. In the projected form, second variation came within 10% of self-consistent runs for 56 of the 58 of those that had both."}, "notes": ["These values belong to the calculated collinear order, which may well not be the real one, and another order would have others.", "With so heavy an element, second variation can be a third off a self-consistent result.", "The anisotropy is for 0 K, and includes the dipolar energy. We haven't tested the orbital moments against measurements.", "The remaining notes are on the crystal's structure and ground state.", "In our tests on five chlorides and bromides, the gap in r²SCAN with a U was up to 1.5 eV too narrow.", "r²SCAN+U+rVV10 can choose the wrong magnetic order, or give one to a crystal that really has none."], "caution": "Some of these results are doubtful; see the notes after them.", "structure": {"cell": {"a": 6.466, "c": 8.277}, "sites": [["Hg", "1a", 0, 0, 0], ["V", "1d", "1/3", "2/3", 0.5], ["Sb", "1f", "2/3", "1/3", 0.5], ["Cl", "6l", 0.0295, 0.3678, 0.6696]], "relaxed_in": "r²SCAN+U+rVV10 (U = 1 eV on V)", "starting_structure": "a calculated one from the Alexandria database"}, "values": {"anisotropy_constant_MJ_per_m3": 0.042, "anisotropy_energy_meV_per_magnetic_atom": 0.078, "easy_axis": "c", "direction_is_clear_of_the_known_error": null, "spin_magnetisation_T": 0.08, "orbital_moments_μB": {"spins along c": {"V": -0.051, "Sb": 0.003}, "spins along [1 −1 0]": {"V": -0.044, "Sb": 0.002}}}, "ground_state": {"method": "r²SCAN+U+rVV10", "program": "dft", "energy_above_hull_meV_per_atom": 150, "magnetic_order": "ferromagnetic", "kind_of_order_is_decided_in_this_method": false}, "notes_on_the_results": {"notes": ["These values may be far off, even in sign, since it is an insulator whose V has 1 of one spin's d orbitals, and none of the other's, over 80% full.", "Spin–orbit coupling is added to the collinear state by second variation. In r²SCAN the spin moments within atomic spheres are Hg −0.04, V 1.93, Cl −0.03 μB. This calculation leaves out the U, so its moments and gap differ from the ground state's. Without spin–orbit coupling, and on a rough k-mesh, the gap is about 0.2 eV.", "The easy axis comes out as c. Spins at right angles to it, along [1 −1 0], cost 0.078 meV per magnetic atom more, so K = 0.042 MJ/m³, to within about 0.007 from the k-points and their smearing. In our tests on insulators semilocal functionals have missed by as much as this K, so which direction is easiest is in some doubt.", "In meV per magnetic atom, the energy along [1 −1 0] less that along c is made of +0.081 from spin–orbit coupling in second variation and −0.003 from the dipolar fields between the atoms (without a sample's shape). Half the change in each element's spin–orbit energy is Hg +0.000, V +0.060, Sb −0.009, Cl +0.026. That splits what two elements cause together equally between them, and would add up to the first part if second order were exact.", "Orbital moments are means over a site's atoms, projected on orthogonalised (Löwdin) atomic orbitals, in second variation, and positive where parallel to the atom's spin.", "The anisotropy field 2|K|/M would be 1.35 T and the hardness 2.95, but no field, magnetic hardness or energy product is given as a value where μ₀M is under 0.2 T.", "The dipolar part is summed over the spin density of the run without spin–orbit coupling. It leaves out each atom's field on itself, taking an atom to be all the points that lie nearest to it.", "In its projected form, r²SCAN sees the spin density only along the direction that is being tested, so a tilt of the spins away from that direction has no exchange field.", "By the DFT code's own check, the state without spin–orbit coupling may be unstable. No lower one was sought, and it could have another anisotropy.", "The finest k-mesh has 648 points, with a smearing of 0.05 eV. The directions are compared by their free energies at that smearing. The PAW data and the cutoff, of 429 eV, are the defaults of the DFT code.", "The remaining notes are on the crystal's structure and ground state.", "The crystal's strongest bonds, judged by their lengths, formed layers before its relaxation, and now form a three-dimensional network.", "The magnetic order is undecided, since the lowest states are too close to rank with confidence."]}, "run_times": {"this_property": ["r²SCAN single point (9 atoms, 81 k-points, spin-polarised): 20 s on 4 vCPUs (Intel Xeon).", "NumPy and SciPy, dipolar sum over the spin density: 7 s on 4 vCPUs (Intel Xeon).", "r²SCAN single point with force-theorem magnetic anisotropy, continued from the converged state (9 atoms, 81 k-points, 648-point k-mesh for the non-self-consistent bands, spin-polarised): 1.7 min on 4 vCPUs (Intel Xeon).", "Together these used 8.5 vCPU-minutes."]}}